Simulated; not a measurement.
{"formula": "SrMg", "space_group": "C2/m", "property": "Bader charges", "method": {"name": "r²SCAN, with Bader's analysis of the density", "program": "our DFT code", "known_error": "In our tests on over 100 crystals, our DFT code's and VASP's mean charges of an element differed by 0.01 e in the median, and by about 0.3 e at most, in perchlorates, where our DFT code's match a calculation with all the electrons."}, "notes": ["A Bader charge is not an oxidation state: in a salt it's usually smaller, and in an alloy it also counts how the atoms share the space.", "Our own script averages the atoms' charges, and gives any maximum of the density on a bond between two like atoms of a non-metal or metalloid to those atoms.", "Electrons between the atoms, as in an electride, count as an atom's unless the density has a maximum there."], "values": {"mean_charges_e": {"Sr": 1.08, "Mg": -1.08}, "mean_basin_volumes_Å3": {"Sr": 27.2, "Mg": 46.7}}, "structure": {"cell": {"a": 13.232, "b": 3.976, "c": 6.094, "beta": 112.66}, "sites": [["Sr", "4i", 0.1017, 0, 0.3341], ["Mg", "4i", 0.3447, 0, 0.1207]], "relaxed_in": "r²SCAN", "starting_structure": "a calculated one from the Materials Project"}, "ground_state": {"method": "r²SCAN", "program": "our DFT code", "energy_above_hull_meV_per_atom": 65, "magnetic_order": "none"}, "notes_on_the_results": {"notes": ["The remaining notes are on the crystal's structure and ground state.", "Another structure of this formula, in space group Pm-3m, lies 28 meV per atom below the crystal."]}, "run_times": {"this_property": ["Our DFT code, r²SCAN single point with Bader charges (4 atoms, 1,536 k-points): 9 s on 16 vCPUs (Intel Xeon)."]}}